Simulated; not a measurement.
{"film": "amorphous In–Ga–Zn oxide (In:Ga:Zn = 1:1:2)", "defect": "one added H", "method": "Plane-wave PAW DFT in VASP 6.6.1, with the potentials In_d, Ga_d_GW, Zn, O and H, at 450 eV, in a periodic amorphous cell of about 72 metal atoms, made self-consistent at the one k-point (¼, ¼, ¼). Each run begins with a rough one in PBEsol, which in a charged cell gives a BRMIX warning, as it starts from neutral atoms. Every run is a single point at a structure that r²SCAN relaxed in our DFT code, in a cell that a learned potential had quenched. A defect's structure is a minimum from a search about one site. It needn't be the lowest there, nor its charge the stable one. The cell has one defect for about 100 O, and a uniform background cancels any charge. Its O are matched to the perfect film's by the least movement, which also names any vacant site, and a distance from the defect is from the nearest of that site and its H. The O K edge is the absorption of X-rays by one O's 1s electron, in the dipole approximation, as the mean of three polarisations. The cell is made self-consistent, without spin, with a whole 1s electron or half of one taken from that O and from the cell, in the meta-GGA r²SCAN or LAK. With that density held, the empty levels are found at four special k-points. A line's energy is its level, plus the cost in total energy of the whole hole in the same functional, plus one constant for each method, which puts crystalline ZnO's highest peak at 537.6 eV, the median of seven published spectra, which span 1.1 eV. Lines are Gaussians, 1 eV wide at half height, and there are no vibrations or excitations of a second electron. Everything is for 528 to 548 eV. The edge is where the cross-section first reaches 0.25 Mb, the mean energy is weighted by it, and a peak is a maximum that stands out by 3% of the highest. An initial-state shift is the depth of r²SCAN's 1s level with no hole, less the mean in the perfect cell. For that, the levels of the half of the atoms that lie furthest from the defect are aligned with the perfect cell's. The O is the hydroxyl's, or at a vacancy the one within 4 Å whose level the vacancy changes most, up or down. It's compared with the O at the same site of the perfect film. A film's spectrum would be the mean over all its O. The initial-state shifts aren't corrected for the charged defect's periodic images or background. In, Ga and Zn count as bonded to O within 2.65, 2.35 and 2.5 Å, and to H within 2.45, 2.2 and 2.25, and H to O within 1.3.", "film's_making": "The film is modelled by 8 cubic, periodic and stoichiometric cells of 162 atoms, with no surface and no hydrogen of their own. A learned potential cooled each from a melt, at 30 K/ps from 1,900 to 700 K, at no pressure. Most compositions were cooled more slowly, but those like this one then tend to crystallise. r²SCAN relaxed the cells to zero pressure, though a cube keeps a shear stress of about 1 GPa, and aged them: it put a vacancy (neutral, and +2) or a proton at each O, or a hydride beside each metal atom, relaxed, undid that and relaxed again, and kept any form that was over 0.04 eV lower with no O–O or metal–metal bond. A wider search can still find lower ones. A sputtered or ALD film isn't made so, and its structure may differ.", "known_errors": "At three sites in r²SCAN with a whole hole, a 3×3×3 mesh in place of the four k-points changed the cross-section by 1% on average, and moved the edge and peaks by at most 0.1 eV, though a faint peak can come or go. No larger cell was tried, and no second code has repeated a spectrum.", "lab_check": "Six measured peaks of crystalline β-Ga₂O₃, In₂O₃ and Mg(OH)₂ were compared with our nearest ones. On the scale that we had fixed beforehand, from the highest peaks of ZnO and MgO, r²SCAN's with a whole hole were 1.0 eV off on average, or 30% of the peaks' spacing, which misses our bar of 15%. That matched different peaks of MgO, so after seeing the spectra we set the scale here on ZnO alone. On it the miss is 0.5 eV (15%) with a whole hole in either functional, which is no fresh test. Half a hole does as well on the oxides, but gives no separate first peak in the hydroxide. The heights weren't checked, and we found no measured spectrum of a film like these or of a defect.", "series": "O K edges: added H atoms in amorphous In–Ga–Zn oxide (In:Ga:Zn = 1:1:2)", "cell": {"name": "cell 2, site 103", "atoms_with_no_defect": "In18 Ga18 Zn36 O90", "side_Å": 12.79, "film's_density_g/cm³": 5.67}, "charge": "+1", "hydrogen_is": "a hydroxyl", "atoms_within_4_Å_of_the_defect_or_described_below,_by_their_numbers_in_this_cell,_xyz_in_Å": "H 162: 0.00 0.00 0.00; O 82: 0.04 -0.68 -0.75; O 103: 0.01 1.30 0.95; Zn 39: 0.77 0.49 -2.10; Ga 22: 1.02 -2.19 -0.22; Ga 33: -0.73 0.61 2.50; O 151: -2.08 -0.52 1.78; Zn 53: -0.90 2.73 -0.10; O 105: 2.30 -1.65 0.94; Zn 52: 2.01 -0.37 2.31; O 141: -2.43 1.77 -0.82; O 73: 2.26 1.67 -1.39; In 9: -3.21 0.27 0.22; In 16: 1.82 2.63 0.51; O 143: -0.32 -3.29 0.28; O 98: 0.44 -0.48 3.40; O 83: -3.07 -1.11 -1.27; In 6: -2.12 -2.87 -0.61; O 85: 2.66 1.60 2.19; O 87: 0.18 1.84 -3.35; O 88: 0.62 3.65 -1.06; O 123: 1.45 -0.69 -3.53", "about_this_form": ["The film doesn't go back once this defect is undone, so its changes include a lasting rearrangement."], "O": "atom 82", "is": "a hydroxyl's O", "neighbours_(and_how_many_O_each_metal_has)": "Ga at 1.87 Å (4 O), Zn at 1.93 Å (4 O); H at 1.012 Å", "from_the_defect_Å": 1.01, "in_the_perfect_film": "Ga at 1.82 Å (4 O), Zn at 1.94 Å (4 O), In at 2.10 Å (5 O)", "moved_from_there_Å": 1.06, "initial-state_shift_in_r²SCAN_eV": 0.78, "of_which_the_change_from_the_perfect_film_eV": 0.98, "absorption_in_the_perfect_film": {"cross-section_in_Mb_at_every_0.5_eV_from_528_eV": {"r²SCAN, whole hole": "0.00 0.00 0.00 0.00 0.00 0.01 0.04 0.11 0.24 0.43 0.65 0.81 0.86 0.90 0.88 0.90 0.97 0.99 0.88 0.81 0.74 0.62 0.52 0.49 0.53 0.52 0.46 0.42 0.39 0.38 0.38 0.38 0.35 0.31 0.30 0.32 0.34 0.35 0.36 0.36 0.36", "r²SCAN, half a hole": "0.00 0.00 0.00 0.00 0.01 0.03 0.08 0.16 0.26 0.39 0.54 0.65 0.76 0.82 0.85 0.95 1.08 1.13 1.12 1.10 1.01 0.80 0.66 0.70 0.74 0.67 0.61 0.54 0.49 0.48 0.48 0.45 0.41 0.37 0.36 0.38 0.39 0.41 0.42 0.40 0.41", "LAK, whole hole": "0.00 0.00 0.00 0.00 0.00 0.01 0.05 0.12 0.25 0.44 0.67 0.83 0.87 0.91 0.86 0.87 0.96 0.98 0.85 0.77 0.70 0.59 0.48 0.46 0.50 0.49 0.44 0.41 0.39 0.37 0.38 0.37 0.35 0.31 0.29 0.31 0.34 0.35 0.35 0.35 0.35"}, "peaks_in_eV_(and_Mb)": {"r²SCAN, whole hole": "536.3 (1.00), 540.2 (0.54)", "r²SCAN, half a hole": "536.5 (1.13), 539.9 (0.74)", "LAK, whole hole": "534.4 (0.91), 536.3 (0.99), 540.2 (0.51)"}, "edge_eV": {"r²SCAN, whole hole": 532.03, "r²SCAN, half a hole": 531.95, "LAK, whole hole": 532.0}, "mean_energy_eV": {"r²SCAN, whole hole": 538.5, "r²SCAN, half a hole": 538.81, "LAK, whole hole": 538.45}}, "absorption_with_the_defect": {"cross-section_in_Mb_at_every_0.5_eV_from_528_eV": {"r²SCAN, whole hole": "0.00 0.00 0.00 0.00 0.00 0.00 0.00 0.00 0.01 0.02 0.08 0.19 0.36 0.51 0.69 0.89 0.92 0.81 0.86 1.05 1.18 1.28 1.26 1.17 1.04 0.92 0.78 0.64 0.56 0.50 0.42 0.38 0.37 0.37 0.35 0.35 0.36 0.39 0.41 0.38 0.36", "r²SCAN, half a hole": "0.00 0.00 0.00 0.00 0.00 0.00 0.00 0.00 0.02 0.04 0.09 0.18 0.27 0.38 0.54 0.69 0.76 0.77 0.87 1.03 1.03 0.98 0.93 0.91 0.95 1.08 1.21 1.33 1.24 0.92 0.67 0.61 0.59 0.52 0.47 0.45 0.46 0.48 0.48 0.45 0.42", "LAK, whole hole": "0.00 0.00 0.00 0.00 0.00 0.00 0.00 0.00 0.00 0.02 0.07 0.18 0.34 0.49 0.68 0.89 0.94 0.82 0.86 1.04 1.19 1.28 1.25 1.16 0.99 0.86 0.74 0.61 0.55 0.50 0.44 0.38 0.36 0.36 0.34 0.34 0.35 0.37 0.40 0.39 0.37"}, "peaks_in_eV_(and_Mb)": {"r²SCAN, whole hole": "535.8 (0.93), 538.6 (1.29), 546.9 (0.41)", "r²SCAN, half a hole": "537.7 (1.04), 541.6 (1.33)", "LAK, whole hole": "535.8 (0.95), 538.6 (1.28)"}, "edge_eV": {"r²SCAN, whole hole": 533.67, "r²SCAN, half a hole": 533.89, "LAK, whole hole": 533.72}, "mean_energy_eV": {"r²SCAN, whole hole": 539.68, "r²SCAN, half a hole": 540.41, "LAK, whole hole": 539.67}}, "change_from_the_perfect_film_eV": {"edge": {"r²SCAN, whole hole": 1.64, "r²SCAN, half a hole": 1.94, "LAK, whole hole": 1.72}, "mean energy": {"r²SCAN, whole hole": 1.18, "r²SCAN, half a hole": 1.6, "LAK, whole hole": 1.22}}, "run_times": ["r²SCAN ground state, with core levels and field gradients, in VASP, 2 runs (162 to 163 atoms): 453 to 608 s each on 16 vCPUs (AMD EPYC, Intel Xeon).", "r²SCAN single point with a core hole, and its absorption at that density, in VASP, 2 runs (162 to 163 atoms): 1,960 to 3,208 s each on 16 vCPUs (AMD EPYC).", "r²SCAN single point with half a core hole, and its absorption at that density, in VASP, 2 runs (162 to 163 atoms): 2,442 to 2,656 s each on 16 vCPUs (Intel Xeon).", "LAK single point with a core hole, and its absorption at that density, in VASP, 2 runs (162 to 163 atoms): 1,472 to 2,842 s each on 16 vCPUs (AMD EPYC).", "LAK ground state, with core levels and field gradients, in VASP, 2 runs (162 to 163 atoms): 730 to 967 s each on 16 vCPUs (AMD EPYC)."]}